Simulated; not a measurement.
{"formula": "Sc2Mg", "space_group": "Cmcm", "property": "optical response and colour of a metal", "method": {"name": "r²SCAN", "program": "dft", "known_error": "In our tests on 21 metals, its reflectance near 633 nm missed the measured one by 4 percentage points in the median, but by 19 to 28 in copper, TiN and AuAl₂, and in an earlier test by 38 in VN."}, "notes": ["The spectrum is that of independent particles, without local fields or spin–orbit coupling. The free electrons' damping isn't calculated, but taken as 0.1 eV. The transitions between bands are smeared by 0.1 eV, and their lifetimes, which would smooth peaks and dips, are left out.", "A reflectance is a flat surface's at normal incidence, and the colour is that of its mirror reflection in daylight. They and ε are means over polarisations. The film is free-standing and has that mean ε, and the sunlight is AM1.5G. The sphere is far smaller than the wavelength, and a value for a range is a mean over photon energy.", "These are the figures of the magnetic order that is given, and can change much with that order. The plasma energy and colour can be far off if the moments are false.", "The lowest plasmon is taken as the first energy at which ε₁ rises through zero with an ε₂ under 2, or under 5 if that zero is sharp. The strongest peak of energy loss can lie far higher. Over 8 eV ε₁ often grazes zero, so the plasmon can be many eV wide, and another zero could have counted. Its energy hasn't been tested against measurement."], "caution": "The crystal's structure or ground state is in some doubt; see the notes after the results.", "values": {"unscreened_plasma_energy_of_free_electrons_eV": 2.74, "least_unscreened_plasma_energy_over_polarisations_eV": 1.83, "polarisation_of_plasmon_and_onset": "along c", "lowest_plasmon_eV": 12.1, "interband_onset_eV": null, "reflectance_percent": {"450 nm": 56, "550 nm": 59, "633 nm": 60, "650 nm": 60}, "permittivity_at_633_nm": {"ε1": -6.2, "ε2": 20}, "interband_ε2": {"0.5 eV": 47, "0.75 eV": 35, "1 eV": 34, "1.25 eV": 28, "1.5 eV": 24, "2 eV": 19, "3 eV": 8.4, "5 eV": 4.8}, "plasmonic_quality_−ε1/ε2_at_633_nm": 0.31, "colour_CIELAB": {"L*": 81, "a*": 0, "b*": 3, "C*": 3}, "sunlight_absorbed_by_an_opaque_piece_percent": 41, "daylight_through_a_10_nm_film_percent": 27, "width_of_hyperbolic_range_eV": 0.0, "absorption_of_a_small_sphere_in_water_um2_per_um3": {"400 to 700 nm": 22, "700 to 1350 nm": 5.3}, "mean_interband_ε2_from_800_to_2500_nm": 32}, "structure": {"cell": {"a": 3.344, "b": 16.44, "c": 5.23}, "sites": [["Sc", "4c", 0, 0.1032, 0.25], ["Sc", "4c", 0, 0.7745, 0.25], ["Mg", "4c", 0, 0.4382, 0.25]], "relaxed_in": "r²SCAN", "starting_structure": "a calculated one from the Materials Project"}, "ground_state": {"method": "r²SCAN", "program": "dft", "energy_above_hull_meV_per_atom": 6, "magnetic_order": "ferromagnetic", "kind_of_order_is_decided_in_this_method": false}, "notes_on_the_results": {"notes": ["The free electrons' plasma energy is 2.74 eV (3.0 along a, 1.8 along b and 3.2 along c). The plasmon is given for light polarised along c, where the crystal conducts best. That polarisation's ε₁ first rises through zero at 0.75 eV, but with an ε₂ of 32 that is too damped to count as a plasmon. The lowest zero that is sharp, or has little loss, is the plasmon at 12.10 eV.", "Up to 8 eV, the mean ε₂ of the transitions between bands has a local peak of 7.9 at 5.5 eV. For light polarised along c, the ε₂ of the transitions between bands is already over 1 at 0.3 eV, the lowest energy that is looked at, so no onset is given. A clear window, in which it stays under 1 just above the plasmon, is looked for only where the plasmon lies under 5 eV.", "At 633 nm, depending on the polarisation, it reflects 62% along a, 61% along b and 58% along c, a contrast of 4 points.", "Between 0.5 and 5 eV, a small sphere of it in water absorbs with its most prominent peak at 4.60 eV, where its cross-section for each volume is 84 μm² per μm³ and ε is −1.9 + 4.2i for the polarisation that absorbs most. The sphere's plasmon needs ε₁ near −3.5 and a small ε₂.", "From 4.55 eV to 5.47 eV, ε₁ is negative for one polarisation and positive for another, and that is the widest of several such stretches. But to count as hyperbolic it has to be larger in size than ε₂ in both, and no such range is 0.05 eV wide. Within that stretch it comes nearest at 4.75 eV, where ε is 1.2 + 3.9i along a, −0.76 + 4.5i along b and −1.1 + 3.6i along c.", "The remaining notes are on the crystal's structure and ground state.", "Learned potentials relaxed some other structures of this formula and put them higher, and DFT didn't calculate them, so one may still be lower.", "The magnetic order is undecided, since the lowest states are too close to rank with confidence. DFT often gives a metal weak moments that the real one lacks, so this one's may not be real."]}, "run_times": {"this_property": ["r²SCAN single point with independent-particle optics (6 atoms, 864 k-points, 61 empty bands, spin-polarised): 7.5 min on 16 vCPUs (Intel Xeon)."]}}